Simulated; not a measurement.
{"molecule": "Mo(MeCp)(CO)2(NO)", "what": "How dicarbonyl(methylcyclopentadienyl)(nitrosyl)molybdenum ionises, takes up an electron and breaks into ions, in the gas", "formula": "C8H7MoNO3", "ligands": {"MeCp": "methylcyclopentadienyl", "CO": "carbonyl", "NO": "nitrosyl"}, "about": "Each species is calculated as one molecule in vacuum, in its lowest form found. Molecules are chosen to fill series, and some have never been made.", "series": ["The ions of Mo(CO)2(NO)X, in the gas", "The ions of Mo(MeCp)(CO)ₙ(NO), in the gas", "Ions by the loss of X from Mo(CO)2(NO)X, in the gas", "Ions by the loss of MeCp from Mo(MeCp)(CO)ₙ(NO), in the gas", "Ions by the loss of CO from Mo(CO)2(NO)X, in the gas", "Ions by the loss of NO from Mo(CO)2(NO)X, in the gas", "Ions by the loss of NO from Mo(MeCp)(CO)ₙ(NO), in the gas"], "method": {"program": "PySCF 2.15.1, with density fitting. Our own code converges most of its orbitals, by direct minimisation, moves the atoms, and does some of its sums in a faster order.", "structures": "Relaxed in ωB97X-D3(BJ) and def2-TZVP (def2-SVP on C and H past 12 atoms), with core potentials beyond Kr, and with diffuse s and p functions for an anion. Differences of its forces gave the harmonic vibrations. Hirshfeld's charges and spins rest on spherical, spin-restricted Hartree–Fock atoms in their ground configurations, with fractional fillings.", "search": "A neutral's shapes, conformers and spins were searched with the learned potential OrbMol-v2, and then with DFT. Each ion was relaxed in its likely spins, first in def2-SVP, from the neutral's structure, from forms that the potential proposed and, with up to 8 atoms, from stretched and bent ones. It's the lowest form that any start reached, even if its bonds changed. Other isomers weren't searched for, and may lie lower.", "energies": "Differences of single points on those structures, with all electrons and scalar relativity (X2C), in x2c-TZVPPall with diffuse s, p and d functions (on H, x2c-TZVPall with a diffuse s). Each electronic state is the lowest found in ωB97X-D3(BJ), and the other methods start from it. Open shells are unrestricted, and so is a singlet where that was found to lower it. The main method is ωB97M-V, whose VV10 term is added after convergence, and B2GP-PLYP is a double hybrid. Each species has the spin that is lowest in ωB97M-V, unless all three other functionals put another lower. PBE0, and r²SCAN more so, tend to spread a hole or an extra electron too widely, which makes such ions too stable. An anion counts only if it holds its electron, in ωB97M-V and at its own structure, since the energy of one that doesn't depends on the basis.", "shared_terms": "Every method's value includes the same spin–orbit shift, from two-component X2C with Boettger's screening, in a split-valence basis, with 30% exact and 70% non-collinear Slater exchange, whose spin part is scaled where a transition metal's spin would otherwise change. In tests that scaling itself lowered a state by up to 0.14 eV (2% of an ionisation energy), and which states had it isn't recorded. The shift can also miss much of a degenerate level's lowering, which matters most in small radicals of heavy metals. Adiabatic values and thresholds are for 0 K, with the same unscaled zero-point energies. Vertical ones have none. An affinity is positive where the anion lies below the neutral.", "neutrals_whose_search_was_refined_in_PBE0-D3(BJ)_in_dft": ["Mo(MeCp)(CO)2(NO)", "Mo(CO)2(NO)", "MeCp", "Mo(MeCp)(CO)(NO)", "CO", "Mo(MeCp)(CO)2", "NO"]}, "checks_against_measurements": ["On 24 measured vertical ionisation energies of transition metals' compounds (d⁰ and d¹⁰ halides and oxides, metallocenes and two carbonyls), ωB97M-V is off by a mean of 0.22 eV (2.3%), which passes the limit of 5% that was set beforehand, as do its trends. It had no case like this one, so this counts as unchecked.", "On 23 measured adiabatic ionisation energies of transition metals' compounds (small oxides, carbonyls, Cp compounds and three monofluorides), ωB97M-V is off by a mean of 0.22 eV (2.9%), which passes the limit of 5% that was set beforehand, as do its trends. It had no case like this one, so this counts as unchecked.", "On 36 measured adiabatic electron affinities of transition metals' compounds (mostly oxides and carbonyls, with only two halides), ωB97M-V is off by a mean of 0.20 eV (9.8%), which passes the limit of 12% that was set beforehand, as do its trends. It had no case like this one, so this counts as unchecked.", "On 14 measured vertical detachment energies (two thirds of them of metal halides' closed-shell anions), ωB97M-V is off by a mean of 0.13 eV (2.7%), but that is too few to judge. It gave no value for 1 more. Its mean signed error is -2.0%, and its largest is 0.22 eV. Its differences between related molecules are 17% off, and 5 of the 5 that are clearly not zero have the right sign. The other methods' mean errors are PBE0-D3(BJ) 11.1% on 14, r²SCAN-D4 15.0% on 14, B2GP-PLYP-D3(BJ) 5.4% on 14, CCSD(T) 1.2% on 14.", "On 16 measured thresholds of dissociative ionisation (of halomethanes, three hydrides and three carbonyls), ωB97M-V is off by a mean of 0.25 eV (2.1%), which passes the limit of 3% that was set beforehand, as do its trends. It had no case like this one, so this counts as unchecked.", "Vertical affinities and the other thresholds have no check of their own."], "check_of_the_search": "120 of these molecules, of up to 25 atoms, were drawn at random and calculated again from other starts, with twice the search. Of 63 main-group ones, 59 kept their ionisation energies and adiabatic affinity within 0.05 eV (about 0.5% of an ionisation energy), and in 1 a value changed by over 0.2 eV or only one search found the ion. Of 57 with a transition metal, 54 kept their ionisation energies and adiabatic affinity within 0.05 eV (about 0.5% of an ionisation energy), and in none a value changed by over 0.2 eV or only one search found the ion.", "check_in_a_second_code": "Psi4 1.11 repeated ωB97M-V's single points for 56 small molecules drawn at random, from its own first guess and with no search for the electronic state. Of 99 adiabatic ionisation energies and affinities, 88 agree within 0.02 eV (about 0.2% of an ionisation energy, or 1% of an affinity), and 9 differ by over 0.1 eV. In 8 of those Psi4's total energies are the higher, as they would be if it stopped in a higher state. The median difference is 0.3 meV. ", "doubts": ["Some of these results are doubtful; see the notes after them."], "ionisation": {"vertical_ionisation_energy": {"eV": {"ωB97M-V": 7.66, "PBE0-D3(BJ)": 7.74, "r²SCAN-D4": 7.76, "B2GP-PLYP-D3(BJ)": 8.44}, "agreement": "They agree on its sign, and span 0.78 eV (10% of ωB97M-V's).", "of_which_eV": {"spin–orbit": 0.0}}, "adiabatic_ionisation_energy": {"eV": {"ωB97M-V": 7.29, "PBE0-D3(BJ)": 7.48, "r²SCAN-D4": 7.56, "B2GP-PLYP-D3(BJ)": 8.26}, "agreement": "They agree on its sign, and span 0.97 eV (13% of ωB97M-V's).", "of_which_eV": {"zero-point": -0.02, "spin–orbit": 0.0}}, "the_ion's_relaxation_from_the_neutral's_structure_in_ωB97M-V_eV": -0.35, "the_orbital_that_is_emptied_in_ωB97M-V": {"percent_on": {"Mo 4d": 62, "C 2p": 20, "O 2p": 16}, "rms_radius_Å": 1.8, "without_that_electron_it_is_a": "doublet"}}, "attachment": {"vertical_electron_affinity": {"eV": {"ωB97M-V": 0.16, "PBE0-D3(BJ)": 0.26, "r²SCAN-D4": 0.29, "B2GP-PLYP-D3(BJ)": -0.24}, "agreement": "They disagree on its sign, and span 0.53 eV (331% of ωB97M-V's).", "of_which_eV": {"spin–orbit": 0.0}}, "adiabatic_electron_affinity": {"eV": {"ωB97M-V": 0.81, "PBE0-D3(BJ)": 0.88, "r²SCAN-D4": 0.93, "B2GP-PLYP-D3(BJ)": 0.22}, "agreement": "They agree on its sign, and span 0.71 eV (88% of ωB97M-V's).", "of_which_eV": {"zero-point": 0.09, "spin–orbit": 0.0}}, "anion's_vertical_detachment_energy": {"eV": {"ωB97M-V": 1.62, "PBE0-D3(BJ)": 1.62, "r²SCAN-D4": 1.52, "B2GP-PLYP-D3(BJ)": 1.01}, "agreement": "They agree on its sign, and span 0.61 eV (38% of ωB97M-V's).", "of_which_eV": {"spin–orbit": 0.0}}, "the_ion's_relaxation_from_the_neutral's_structure_in_ωB97M-V_eV": -0.57, "the_extra_electron's_orbital_in_the_relaxed_anion_in_ωB97M-V": {"percent_on": {"N 2p": 38, "O 2p": 29, "Mo 4d": 14, "C 2p": 14}, "rms_radius_Å": 2.0, "without_that_electron_it_is_a": "singlet"}}, "breaking": {"a_threshold_is": "The least energy that an electron has to bring, for two parts at rest in their lowest forms. An ion can appear later than that, since no barrier or rate of breaking is calculated, and attachment happens only at the molecule's resonances, which aren't calculated either. A negative threshold means that the step gives out energy. To break a bond into neutrals or an ion pair, an electron usually has to excite the molecule first, which can take several eV more than the energy given. Only the breaks that are listed were calculated, and another, such as one within a ligand or the loss of H2 or HX, may need less.", "breaks": [{"parts": [{"species": "Mo(CO)2(NO)", "name": "dicarbonyl(nitrosyl)molybdenum", "spins": {"Mo(CO)2(NO)": "doublet", "Mo(CO)2(NO)⁺": "singlet", "Mo(CO)2(NO)⁻": "singlet"}, "in_ωB97M-V_eV": {"adiabatic ionisation energy": 6.55, "adiabatic electron affinity": 1.57}}, {"species": "MeCp", "name": "methylcyclopentadienyl radical", "spins": {"MeCp": "doublet", "MeCp⁺": "triplet", "MeCp⁻": "singlet"}, "in_ωB97M-V_eV": {"adiabatic ionisation energy": 8.0, "adiabatic electron affinity": 1.6}}], "thresholds": [{"bond dissociation energy at 0 K": "Mo(MeCp)(CO)2(NO) → Mo(CO)2(NO) + MeCp", "eV": {"ωB97M-V": 5.09, "PBE0-D3(BJ)": 4.9, "r²SCAN-D4": 4.77, "B2GP-PLYP-D3(BJ)": 6.04}, "agreement": "They agree on its sign, and span 1.27 eV (25% of ωB97M-V's).", "of_which_eV": {"zero-point": -0.2, "spin–orbit": 0.0}}, {"dissociative ionisation": "e⁻ + Mo(MeCp)(CO)2(NO) → Mo(CO)2(NO)⁺ + MeCp + 2 e⁻", "eV": {"ωB97M-V": 11.65, "PBE0-D3(BJ)": 11.7, "r²SCAN-D4": 11.67, "B2GP-PLYP-D3(BJ)": 12.08}, "agreement": "They agree on its sign, and span 0.43 eV (4% of ωB97M-V's).", "of_which_eV": {"zero-point": -0.15, "spin–orbit": 0.0}, "dissociation_energy_of_Mo(MeCp)(CO)2(NO)⁺_into_these_in_ωB97M-V_eV": 4.36}, {"dissociative ionisation": "e⁻ + Mo(MeCp)(CO)2(NO) → Mo(CO)2(NO) + MeCp⁺ + 2 e⁻", "eV": {"ωB97M-V": 13.1, "PBE0-D3(BJ)": 12.81, "r²SCAN-D4": 12.61, "B2GP-PLYP-D3(BJ)": 13.92}, "agreement": "They agree on its sign, and span 1.31 eV (10% of ωB97M-V's).", "of_which_eV": {"zero-point": -0.17, "spin–orbit": 0.0}, "dissociation_energy_of_Mo(MeCp)(CO)2(NO)⁺_into_these_in_ωB97M-V_eV": 5.81}, {"dissociative attachment": "e⁻ + Mo(MeCp)(CO)2(NO) → Mo(CO)2(NO)⁻ + MeCp", "eV": {"ωB97M-V": 3.52, "PBE0-D3(BJ)": 3.24, "r²SCAN-D4": 3.05, "B2GP-PLYP-D3(BJ)": 3.51}, "agreement": "They agree on its sign, and span 0.47 eV (13% of ωB97M-V's).", "of_which_eV": {"zero-point": -0.22, "spin–orbit": 0.0}, "dissociation_energy_of_Mo(MeCp)(CO)2(NO)⁻_into_these_in_ωB97M-V_eV": 4.33}, {"dissociative attachment": "e⁻ + Mo(MeCp)(CO)2(NO) → Mo(CO)2(NO) + MeCp⁻", "eV": {"ωB97M-V": 3.49, "PBE0-D3(BJ)": 3.36, "r²SCAN-D4": 3.26, "B2GP-PLYP-D3(BJ)": 4.39}, "agreement": "They agree on its sign, and span 1.13 eV (32% of ωB97M-V's).", "of_which_eV": {"zero-point": -0.22, "spin–orbit": 0.0}, "dissociation_energy_of_Mo(MeCp)(CO)2(NO)⁻_into_these_in_ωB97M-V_eV": 4.3}, {"ion pair": "e⁻ + Mo(MeCp)(CO)2(NO) → Mo(CO)2(NO)⁺ + MeCp⁻ + e⁻", "eV": {"ωB97M-V": 10.05, "PBE0-D3(BJ)": 10.15, "r²SCAN-D4": 10.16, "B2GP-PLYP-D3(BJ)": 10.42}, "agreement": "They agree on its sign, and span 0.37 eV (4% of ωB97M-V's).", "of_which_eV": {"zero-point": -0.16, "spin–orbit": 0.0}}]}, {"parts": [{"species": "Mo(MeCp)(CO)(NO)", "name": "carbonyl(methylcyclopentadienyl)(nitrosyl)molybdenum", "spins": {"Mo(MeCp)(CO)(NO)": "singlet", "Mo(MeCp)(CO)(NO)⁺": "doublet", "Mo(MeCp)(CO)(NO)⁻": "doublet"}, "in_ωB97M-V_eV": {"adiabatic ionisation energy": 6.92, "adiabatic electron affinity": 1.45}}, {"species": "CO", "name": "carbon monoxide", "spins": {"CO": "singlet", "CO⁺": "doublet"}, "in_ωB97M-V_eV": {"adiabatic ionisation energy": 14.21}, "notes": ["No form of CO⁻ was found that holds its electron and lies less than 1 eV above CO, in ωB97X-D3(BJ) and without zero-point energy."]}], "thresholds": [{"bond dissociation energy at 0 K": "Mo(MeCp)(CO)2(NO) → Mo(MeCp)(CO)(NO) + CO", "eV": {"ωB97M-V": 2.02, "PBE0-D3(BJ)": 2.33, "r²SCAN-D4": 2.42, "B2GP-PLYP-D3(BJ)": 2.29}, "agreement": "They agree on its sign, and span 0.40 eV (20% of ωB97M-V's).", "of_which_eV": {"zero-point": -0.1, "spin–orbit": 0.0}}, {"dissociative ionisation": "e⁻ + Mo(MeCp)(CO)2(NO) → Mo(MeCp)(CO)(NO)⁺ + CO + 2 e⁻", "eV": {"ωB97M-V": 8.94, "PBE0-D3(BJ)": 9.27, "r²SCAN-D4": 9.41, "B2GP-PLYP-D3(BJ)": 10.16}, "agreement": "They agree on its sign, and span 1.22 eV (14% of ωB97M-V's).", "of_which_eV": {"zero-point": -0.04, "spin–orbit": 0.0}, "dissociation_energy_of_Mo(MeCp)(CO)2(NO)⁺_into_these_in_ωB97M-V_eV": 1.65}, {"dissociative ionisation": "e⁻ + Mo(MeCp)(CO)2(NO) → Mo(MeCp)(CO)(NO) + CO⁺ + 2 e⁻", "eV": {"ωB97M-V": 16.24, "PBE0-D3(BJ)": 16.31, "r²SCAN-D4": 16.25, "B2GP-PLYP-D3(BJ)": 16.32}, "agreement": "They agree on its sign, and span 0.08 eV (0% of ωB97M-V's).", "of_which_eV": {"zero-point": -0.1, "spin–orbit": 0.0}, "dissociation_energy_of_Mo(MeCp)(CO)2(NO)⁺_into_these_in_ωB97M-V_eV": 8.95}, {"dissociative attachment": "e⁻ + Mo(MeCp)(CO)2(NO) → Mo(MeCp)(CO)(NO)⁻ + CO", "eV": {"ωB97M-V": 0.57, "PBE0-D3(BJ)": 0.84, "r²SCAN-D4": 0.93, "B2GP-PLYP-D3(BJ)": 1.33}, "agreement": "They agree on its sign, and span 0.76 eV (133% of ωB97M-V's).", "of_which_eV": {"zero-point": -0.17, "spin–orbit": 0.0}, "dissociation_energy_of_Mo(MeCp)(CO)2(NO)⁻_into_these_in_ωB97M-V_eV": 1.38}, {"ion pair": "e⁻ + Mo(MeCp)(CO)2(NO) → Mo(MeCp)(CO)(NO)⁻ + CO⁺ + e⁻", "eV": {"ωB97M-V": 14.79, "PBE0-D3(BJ)": 14.82, "r²SCAN-D4": 14.76, "B2GP-PLYP-D3(BJ)": 15.35}, "agreement": "They agree on its sign, and span 0.59 eV (4% of ωB97M-V's).", "of_which_eV": {"zero-point": -0.16, "spin–orbit": 0.0}}]}, {"parts": [{"species": "Mo(MeCp)(CO)2", "name": "dicarbonyl(methylcyclopentadienyl)molybdenum", "spins": {"Mo(MeCp)(CO)2": "doublet", "Mo(MeCp)(CO)2⁺": "triplet", "Mo(MeCp)(CO)2⁻": "singlet"}, "in_ωB97M-V_eV": {"adiabatic ionisation energy": 6.68, "adiabatic electron affinity": 1.43}}, {"species": "NO", "name": "nitric oxide", "spins": {"NO": "doublet", "NO⁺": "singlet", "NO⁻": "triplet"}, "in_ωB97M-V_eV": {"adiabatic ionisation energy": 9.35, "adiabatic electron affinity": 0.11}}], "thresholds": [{"bond dissociation energy at 0 K": "Mo(MeCp)(CO)2(NO) → Mo(MeCp)(CO)2 + NO", "eV": {"ωB97M-V": 3.09, "PBE0-D3(BJ)": 3.46, "r²SCAN-D4": 3.78, "B2GP-PLYP-D3(BJ)": 4.01}, "agreement": "They agree on its sign, and span 0.92 eV (30% of ωB97M-V's).", "of_which_eV": {"zero-point": -0.12, "spin–orbit": -0.01}}, {"dissociative ionisation": "e⁻ + Mo(MeCp)(CO)2(NO) → Mo(MeCp)(CO)2⁺ + NO + 2 e⁻", "eV": {"ωB97M-V": 9.77, "PBE0-D3(BJ)": 10.26, "r²SCAN-D4": 10.68, "B2GP-PLYP-D3(BJ)": 10.94}, "agreement": "They agree on its sign, and span 1.17 eV (12% of ωB97M-V's).", "of_which_eV": {"zero-point": -0.12, "spin–orbit": -0.01}, "dissociation_energy_of_Mo(MeCp)(CO)2(NO)⁺_into_these_in_ωB97M-V_eV": 2.48}, {"dissociative ionisation": "e⁻ + Mo(MeCp)(CO)2(NO) → Mo(MeCp)(CO)2 + NO⁺ + 2 e⁻", "eV": {"ωB97M-V": 12.44, "PBE0-D3(BJ)": 13.03, "r²SCAN-D4": 13.37, "B2GP-PLYP-D3(BJ)": 13.35}, "agreement": "They agree on its sign, and span 0.93 eV (7% of ωB97M-V's).", "of_which_eV": {"zero-point": -0.09, "spin–orbit": -0.01}, "dissociation_energy_of_Mo(MeCp)(CO)2(NO)⁺_into_these_in_ωB97M-V_eV": 5.15}, {"dissociative attachment": "e⁻ + Mo(MeCp)(CO)2(NO) → Mo(MeCp)(CO)2⁻ + NO", "eV": {"ωB97M-V": 1.66, "PBE0-D3(BJ)": 1.9, "r²SCAN-D4": 2.16, "B2GP-PLYP-D3(BJ)": 2.16}, "agreement": "They agree on its sign, and span 0.50 eV (30% of ωB97M-V's).", "of_which_eV": {"zero-point": -0.12, "spin–orbit": -0.01}, "dissociation_energy_of_Mo(MeCp)(CO)2(NO)⁻_into_these_in_ωB97M-V_eV": 2.47}, {"dissociative attachment": "e⁻ + Mo(MeCp)(CO)2(NO) → Mo(MeCp)(CO)2 + NO⁻", "eV": {"ωB97M-V": 2.98, "PBE0-D3(BJ)": 3.26, "r²SCAN-D4": 3.49, "B2GP-PLYP-D3(BJ)": 3.95}, "agreement": "They agree on its sign, and span 0.97 eV (33% of ωB97M-V's).", "of_which_eV": {"zero-point": -0.16, "spin–orbit": -0.01}, "dissociation_energy_of_Mo(MeCp)(CO)2(NO)⁻_into_these_in_ωB97M-V_eV": 3.79}, {"ion pair": "e⁻ + Mo(MeCp)(CO)2(NO) → Mo(MeCp)(CO)2⁺ + NO⁻ + e⁻", "eV": {"ωB97M-V": 9.66, "PBE0-D3(BJ)": 10.06, "r²SCAN-D4": 10.38, "B2GP-PLYP-D3(BJ)": 10.88}, "agreement": "They agree on its sign, and span 1.22 eV (13% of ωB97M-V's).", "of_which_eV": {"zero-point": -0.16, "spin–orbit": 0.0}}]}], "notes": ["In ωB97M-V the lowest dissociative ionisation here is e⁻ + Mo(MeCp)(CO)2(NO) → Mo(MeCp)(CO)(NO)⁺ + CO + 2 e⁻, at 8.94 eV. It's the lowest in the other methods too.", "In ωB97M-V the lowest dissociative attachment here is e⁻ + Mo(MeCp)(CO)2(NO) → Mo(MeCp)(CO)(NO)⁻ + CO, at 0.57 eV. It's the lowest in the other methods too."]}, "structures": [{"species": "Mo(MeCp)(CO)2(NO)", "spin": "singlet", "in_ωB97X-D3(BJ)": {"parts": [{"part": "Mo", "count": 1, "Hirshfeld_charge_e": 0.35}, {"part": "MeCp", "count": 1, "distances_Å": {"Mo–C": [2.333, 2.34, 2.35, 2.359, 2.379]}, "Hirshfeld_charge_e": -0.01}, {"part": "CO", "count": 2, "distances_Å": {"Mo–C": 1.993}, "Hirshfeld_charge_e": -0.08}, {"part": "NO", "count": 1, "distances_Å": {"Mo–N": 1.79}, "Hirshfeld_charge_e": -0.2}], "angles_degrees": {"C–Mo–C": [90], "C–Mo–MeCp": [120, 121], "C–Mo–N": [91, 92], "MeCp–Mo–N": [131]}, "zero_point_energy_eV": 3.776, "atoms_Å": "Mo 0.000 0.000 0.000; C 1.130 0.586 -1.976; C 1.839 1.206 -0.906; C 2.072 2.680 -0.733; C 2.352 0.170 -0.073; C 1.972 -1.088 -0.634; C 1.215 -0.836 -1.808; H 0.643 1.108 -2.800; H 2.992 2.981 -1.261; H 2.187 2.944 0.328; H 1.239 3.268 -1.147; H 2.951 0.319 0.825; H 2.219 -2.069 -0.229; H 0.799 -1.588 -2.478; C -1.757 -0.444 -0.830; O -2.750 -0.723 -1.330; C -0.768 1.704 0.689; O -1.164 2.703 1.087; N -0.432 -0.859 1.510; O -0.667 -1.437 2.494"}}, {"species": "Mo(MeCp)(CO)2(NO)⁺", "spin": "doublet", "⟨S²⟩_in_ωB97M-V": 0.8, "spins_relaxed": ["doublet", "quartet"], "starts_relaxed": {"by the learned potential": 34, "by DFT": 4}, "in_ωB97X-D3(BJ)": {"parts": [{"part": "Mo", "count": 1, "Hirshfeld_charge_e": 0.48, "Hirshfeld_spin": 0.86}, {"part": "MeCp", "count": 1, "distances_Å": {"Mo–C": [2.308, 2.309, 2.329, 2.337, 2.337]}, "Hirshfeld_charge_e": 0.28, "Hirshfeld_spin": 0.09}, {"part": "CO", "count": 2, "distances_Å": {"Mo–C": 2.112}, "Hirshfeld_charge_e": 0.13, "Hirshfeld_spin": 0.14}, {"part": "NO", "count": 1, "distances_Å": {"Mo–N": 1.803}, "Hirshfeld_charge_e": -0.03, "Hirshfeld_spin": -0.22}], "angles_degrees": {"C–Mo–C": [99], "C–Mo–MeCp": [121, 122], "C–Mo–N": [92], "MeCp–Mo–N": [123]}, "zero_point_energy_eV": 3.758, "atoms_Å": "Mo 0.000 0.000 0.000; C -1.817 0.851 1.142; C -1.054 1.964 0.677; C -0.413 3.023 1.524; C -1.061 1.908 -0.750; C -1.866 0.794 -1.161; C -2.333 0.141 0.007; H -2.015 0.617 2.189; H -1.136 3.837 1.691; H 0.470 3.453 1.031; H -0.118 2.629 2.506; H -0.578 2.628 -1.411; H -2.093 0.510 -2.189; H -2.982 -0.735 0.038; C 1.041 -0.464 -1.778; O 1.599 -0.678 -2.733; C -0.002 -1.919 0.881; O -0.015 -2.929 1.380; N 1.522 0.461 0.849; O 2.422 0.869 1.426"}}, {"species": "Mo(MeCp)(CO)2(NO)⁻", "spin": "doublet", "⟨S²⟩_in_ωB97M-V": 0.8, "spins_relaxed": ["doublet", "quartet"], "starts_relaxed": {"by the learned potential": 30, "by DFT": 4}, "in_ωB97X-D3(BJ)": {"parts": [{"part": "Mo", "count": 1, "Hirshfeld_charge_e": 0.32, "Hirshfeld_spin": -0.05}, {"part": "MeCp", "count": 1, "distances_Å": {"Mo–C": [2.381, 2.385, 2.386, 2.414, 2.417]}, "Hirshfeld_charge_e": -0.34, "Hirshfeld_spin": 0.04}, {"part": "CO", "count": 2, "distances_Å": {"Mo–C": 1.932}, "Hirshfeld_charge_e": -0.29, "Hirshfeld_spin": 0.04}, {"part": "NO", "count": 1, "distances_Å": {"Mo–N": 1.893}, "Hirshfeld_charge_e": -0.39, "Hirshfeld_spin": 0.93}], "angles_degrees": {"C–Mo–C": [80], "C–Mo–MeCp": [125, 127], "C–Mo–N": [96], "MeCp–Mo–N": [122]}, "zero_point_energy_eV": 3.69, "atoms_Å": "Mo 0.000 0.000 0.000; C 1.076 0.256 -2.114; C 1.916 0.859 -1.132; C 2.312 2.309 -1.076; C 2.392 -0.178 -0.276; C 1.829 -1.412 -0.709; C 1.001 -1.142 -1.834; H 0.569 0.779 -2.924; H 3.201 2.503 -1.703; H 2.547 2.611 -0.045; H 1.494 2.953 -1.432; H 3.052 -0.037 0.581; H 1.970 -2.384 -0.235; H 0.424 -1.878 -2.395; C -1.849 -0.356 -0.430; O -2.972 -0.534 -0.712; C -0.759 1.728 0.392; O -1.226 2.786 0.583; N -0.096 -0.653 1.775; O -0.515 -0.863 2.879"}}], "notes_on_the_results": {"doubts": ["ωB97M-V lies 0.59 eV outside the other functionals' range for e⁻ + Mo(MeCp)(CO)2(NO) → Mo(MeCp)(CO)2 + NO⁺ + 2 e⁻ (and over 0.3 eV for 4 more thresholds), so the main value is unsure. In smaller compounds of transition metals where it did so, CCSD(T) usually lay towards the others.", "The double hybrid lies 0.95 eV outside the other functionals' range for Mo(MeCp)(CO)2(NO) → Mo(CO)2(NO) + MeCp (and over 0.6 eV for the vertical ionisation energy, the adiabatic ionisation energy and 3 more thresholds). Either side may be wrong, as where one determinant describes a species badly.", "In the reference determinant of B2GP-PLYP-D3(BJ), Mo(MeCp)(CO)2(NO)⁺ is a mixture of spins (⟨S²⟩ is 1.32, against 0.75 for a pure doublet), which makes B2GP-PLYP-D3(BJ) less sure.", "In the reference determinant of B2GP-PLYP-D3(BJ), Mo(MeCp)(CO)2(NO)⁻ is a mixture of spins (⟨S²⟩ is 1.10, against 0.75 for a pure doublet), which makes B2GP-PLYP-D3(BJ) less sure.", "In the reference determinant of B2GP-PLYP-D3(BJ), Mo(CO)2(NO) is a mixture of spins (⟨S²⟩ is 1.24, against 0.75 for a pure doublet), which makes B2GP-PLYP-D3(BJ) less sure.", "The methods disagree on the spin of MeCp⁺: the singlet is lower in ωB97M-V, by up to 0.04 eV. The relaxed MeCp⁺ is taken as the triplet in every method.", "In the reference determinant of B2GP-PLYP-D3(BJ), Mo(MeCp)(CO)(NO)⁺ is a mixture of spins (⟨S²⟩ is 1.54, against 0.75 for a pure doublet), which makes B2GP-PLYP-D3(BJ) less sure.", "In the reference determinant of B2GP-PLYP-D3(BJ), Mo(MeCp)(CO)(NO)⁻ is a mixture of spins (⟨S²⟩ is 1.12, against 0.75 for a pure doublet), which makes B2GP-PLYP-D3(BJ) less sure.", "The singlet of Mo(MeCp)(CO)2⁺ lies too close to its triplet to be sure of its spin.", "In the reference determinant of B2GP-PLYP-D3(BJ), Mo(MeCp)(CO)2(NO)⁺ at the neutral's structure is a mixture of spins (⟨S²⟩ is 1.23, against 0.75 for a pure doublet), which makes B2GP-PLYP-D3(BJ) less sure."]}, "run_times": ["ωB97X-D3(BJ) relaxations of a neutral species, with its vibrations, and its single points in four functionals and with spin–orbit coupling, and its ions at that structure, its Hartree–Fock orbitals and its dipole in small fields, in PySCF, 3 runs (18 to 20 atoms): 1,798 to 2,178 s each on 16 vCPUs (AMD EPYC).", "search over the ions' shapes, conformers and spins, with the learned potential OrbMol-v2, 5 runs (7 to 20 atoms): 32 to 198 s each on 4 vCPUs (AMD EPYC, Intel Xeon).", "ωB97X-D3(BJ) relaxations of a cation, with its vibrations, and its single points in four functionals and with spin–orbit coupling, in PySCF, 3 runs (18 to 20 atoms): 2,235 to 2,990 s each on 16 vCPUs (AMD EPYC, Intel Xeon).", "ωB97X-D3(BJ) relaxations of an anion, with its vibrations, and its single points in four functionals and with spin–orbit coupling, in PySCF, 3 runs (18 to 20 atoms): 2,467 to 4,620 s each on 16 vCPUs (AMD EPYC, Intel Xeon).", "ωB97X-D3(BJ) relaxations of a neutral species, with its vibrations, and its single points in four functionals and with spin–orbit coupling, and its ions at that structure, its Hartree–Fock orbitals and its dipole in small fields, in PySCF (7 atoms): 1,422 s on 8 vCPUs (AMD EPYC).", "ωB97X-D3(BJ) relaxations of a cation, with its vibrations, and its single points in four functionals and with spin–orbit coupling, in PySCF (7 atoms): 1,123 s on 8 vCPUs (Intel Xeon).", "ωB97X-D3(BJ) relaxations of an anion, with its vibrations, and its single points in four functionals and with spin–orbit coupling, in PySCF (7 atoms): 1,946 s on 8 vCPUs (Intel Xeon).", "ωB97X-D3(BJ) relaxations of a neutral species, with its vibrations, and its single points in four functionals and with spin–orbit coupling, and its ions at that structure, its Hartree–Fock orbitals and its dipole in small fields, in PySCF, 3 runs (2 to 13 atoms): 21 to 669 s each on 4 vCPUs (AMD EPYC).", "ωB97X-D3(BJ) relaxations of a cation, with its vibrations, and its single points in four functionals and with spin–orbit coupling, in PySCF, 3 runs (2 to 13 atoms): 20 to 481 s each on 4 vCPUs (AMD EPYC).", "ωB97X-D3(BJ) relaxations of an anion, with its vibrations, and its single points in four functionals and with spin–orbit coupling, in PySCF, 2 runs (2 to 13 atoms): 55 to 534 s each on 4 vCPUs (AMD EPYC).", "ωB97X-D3(BJ) relaxations of an anion, in PySCF (2 atoms): 14 s on 4 vCPUs (AMD EPYC)."]}